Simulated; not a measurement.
{"film": "amorphous InGaZnO₄", "defect": "one added F", "series": "Added F atoms in amorphous InGaZnO₄, from site to site", "method": "Plane-wave PAW DFT in our DFT code, at the one k-point (¼, ¼, ¼) and at the film's own fixed lattice. r²SCAN found the structures, with the middle of a smooth cutoff at 330 eV in the searches and then at 540 eV. HSE06, DD-PBE0 and HISS are single points at those structures, at 510 eV. DD-PBE0 has 1/ε∞ = 0.276 of exact exchange, by the film's calculated ε∞, and HISS is a double range-separated hybrid. An even number of electrons was relaxed without spin, and then tested for a lower magnetic state in r²SCAN, but not in the hybrids. \"HSE06, relaxed\" is no single point, but has each structure converged again in HSE06. At each charge DFT relaxed starting structures about the site. Where a first round of those gave a form of the wanted sort, with an even number of electrons, a learned potential proposed more. The lowest form of that sort was taken, which needn't be the lowest in the cell. Where hops were searched, it then settled, step by step, into any lower minimum that it reaches with its charge kept, either over less than 0.2 eV or, if that minimum is no hop away, by a way no higher than its lowest hop. The film wasn't annealed about it. Only the ion F⁻ was searched, between the film's atoms or in the place of an O that it pushes out. The first starts lay within about 3.5 Å of the chosen O, and were followed wherever they relaxed to. A formation energy has the Fermi level at the same method's conduction edge, counts F from ½F₂ at rest, and has Kumagai and Oba's correction for a charge's images. The edges are from a 2×2×2 mesh through Γ. Electrons that spread over more than a quarter of the atoms are the band's, and give no value. Atoms' charges and spins, lengths and harmonic wavenumbers are r²SCAN's, the last with all but the defect's own atoms held. A free energy adds the ideal gases, those atoms' modes and an O₂'s spin states, less the chosen O's three modes for each O of the film that those atoms include or replace, and no other change in the film's vibrations or edges. To see whether the glass itself had relaxed, each of r²SCAN's forms was undone and relaxed, which can miss a gain. A form one hop away wasn't, and may include one. It's the end of a hop that was recorded, and others may end lower. In, Ga and Zn count as bonded to O, F or N within 2.65, 2.35 and 2.5 Å, and to Cl within 0.35 more. Two anions are bonded within 2.1 Å, or 2.3 with Cl. A metal's count of O leaves out an added O₂. Its bond to O is broken or made if it passes that length by 0.15 Å on both sides. Coordinates are in Å from the middle of the defect's anions, or from the O that has most of a lone hole, as are a form's distances to the chosen site and to other forms. The film's change leaves out any atom that is added or taken out, with its bonds.", "film's_making": "The film is modelled by 8 cubic, periodic and stoichiometric cells of 168 atoms, with no surface and no hydrogen of their own. A learned potential cooled each from a melt, at 10 K/ps from 1,900 to 700 K, at no pressure. r²SCAN relaxed the cells to zero pressure, though a cube keeps a shear stress of about 1 GPa, and aged them: it put a vacancy (neutral, and +2) or a proton at each O, or a hydride beside each metal atom, relaxed, undid that and relaxed again, and kept any form that was over 0.04 eV lower with no O–O or metal–metal bond. A wider search can still find lower ones. A sputtered or ALD film isn't made so, and its structure may differ.", "known_errors": "At 30 sites of ten such defects in three compositions, r²SCAN's search was repeated with up to twice the starts and other random shakes. Of their 55 forms, 51 kept their energy within 0.05 eV. The other four differed by 0.3 to 0.5 eV (20 to 35% of r²SCAN's mean gap), two each way, so a search can miss a lower form. In cells four times as large, relaxed again in r²SCAN at the lower cutoff and with no new search, 55 formation energies moved by 0.13 eV, and 39 levels by 0.12 (root mean squares; both about 9% of that gap). Those of charged added O, of two holes and of two trapped electrons moved by up to 0.5. At the same structures, 16 r²SCAN levels differed in VASP by 0.04 eV, and 47 formation energies by 0.08 (root mean squares; 3 and 6% of that gap).", "lab_check": "No energy or level of this defect in an amorphous film was compared with a measurement, so those and their trends with composition are unchecked. In crystals, the enthalpies of making ZnF₂ and GaF₃ from their metals' oxides and F₂, with O₂ given off, were compared with measured ones, at 298 K and with r²SCAN's harmonic modes. HSE06's were 2.5% off (0.05 eV for each F; a root mean square), within our bar of 0.2 eV, r²SCAN's and DD-PBE0's 3%, and HISS's 6%. HSE06's gap of amorphous InGaZnO₄ is 21% under measured ones, and DD-PBE0's and HISS's are 8 to 9% over.", "cell": {"atoms": "In24 Ga24 Zn24 O96", "side_Å": 12.93, "film's_density_g/cm³": 5.84}, "site": "cell 1, site 81, an O that was chosen at random, apart from its cell's others", "cell's_gap_eV": {"r²SCAN": 1.29, "HSE06": 2.4, "DD-PBE0": 3.35, "HISS": 3.29, "HSE06, relaxed": 2.44}, "calculated_static_permittivity_in_the_correction": 13.1, "charges": [{"charge": "−1", "starting_structures": "45", "it_is": "a fluoride ion", "its_anions": [{"atom": "F", "its_metals_(and_how_many_O_each_has)": "Zn at 1.99 Å (3 O), Zn at 2.08 Å (4 O), Zn at 2.44 Å (4 O)", "Bader_charge_e": -0.8}], "from_the_chosen_site_Å": 4.5, "film's_change": {"furthest_move": "O by 0.74 Å", "move_over_0.5_Å": "2 O and 1 Zn", "bonds_broken": "1 In–O, 1 Ga–O and 1 Zn–O", "bonds_made": "1 In–O and 1 Zn–O"}, "atoms_within_3.5_Å_xyz": "F 0.00 0.00 0.00; Zn -0.42 -0.20 -1.93; Zn -0.91 0.92 1.63; Zn 1.09 2.12 -0.52; O -0.85 -1.06 2.21; O -0.35 2.58 0.73; O 0.74 1.31 -2.30; O 2.07 -1.76 0.67; Ga 0.98 -1.50 2.16; O -2.16 0.65 -1.76; O 2.84 1.06 -0.66; Zn 1.05 -2.92 -0.35; O 1.80 0.08 2.60; Zn -2.10 2.32 -0.70; O -2.84 1.30 0.97; O -0.71 -3.15 -1.04", "its_own_atoms'_wavenumbers_cm⁻¹": [383, 240, 179], "formation_energy_eV": {"r²SCAN": -2.95, "HSE06": -2.94, "DD-PBE0": -3.39, "HISS": -3.62, "HSE06, relaxed": -2.96}, "of_which_the_images'_correction_in_r²SCAN_eV": 0.1, "to_add_for_a_free_energy_eV": {"against": "1 bar of F₂", "100 °C": 0.32}}], "note_on_the_runs": "A run of rough relaxations has up to four, with the time of all and the steps of the longest.", "run_times": ["rough r²SCAN relaxations of a search, in our DFT code, 14 runs (168 to 169 atoms): 51 to 808 s each on 4 vCPUs (AMD EPYC).", "relaxations with a learned potential, and not DFT (169 atoms): 9 s on one shared H100.", "r²SCAN relaxation and single point, in our DFT code, 3 runs (168 to 169 atoms): 214 to 523 s each on 8 vCPUs (AMD EPYC, Intel Xeon).", "single points in HSE06, DD-PBE0, HISS, with the search for lower states, in our DFT code (169 atoms): 52 s on one H100.", "HSE06 relaxation and single point, in our DFT code (169 atoms): 24 s on one H100.", "r²SCAN force constants by finite differences, in our DFT code, 2 runs (168 to 169 atoms): 178 to 241 s each on 8 vCPUs (AMD EPYC, Intel Xeon).", "the molecule F₂ in each method, with its modes, in our DFT code (2 atoms): 120 s on 8 vCPUs (AMD EPYC).", "single points in HSE06, DD-PBE0, HISS, with the search for lower states, in our DFT code (168 atoms): 60 s on one H200.", "HSE06 relaxation and single point, in our DFT code (168 atoms): 20 s on one H200.", "single points in r²SCAN, HSE06, DD-PBE0, HISS, with the search for lower states, in our DFT code (168 atoms): 117 s on one H200.", "single points in HSE06, with the search for lower states, in our DFT code (168 atoms): 53 s on one H200."]}